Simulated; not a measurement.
{"material": "amorphous SiO₂/largely crystalline HfO₂ with an oxide layer of 50% Po and 50% Zr", "family": "dipole layers between amorphous silica and largely crystalline hafnia", "design": {"dopant": "Zr", "codopant": "Po", "share": 50}, "added_cations_1e14_per_cm2": {"Po": 3.63, "Zr": 3.63}, "method": "Learned potentials made this structure. NEP89 quenched the two films, and PET-MAD relaxed them, and then, with every mass set to 25 u, melted the middle of the stack at 5000 K, held it at 3200 K for 4.5 ps, cooled it to 1400 K in 9 ps and then to 100 K, and relaxed it. r²SCAN at 500 eV (PAW, Γ point, dipole correction) then relaxed it for up to 12 steps, towards 0.12 eV/Å. Atoms tagged 0 stayed where the potentials put them, and those tagged 2 moved as one body. The undoped stacks' and crystalline oxides' values were calculated beforehand in the DFT code, with the same PAW files. A threshold shift is the vacuum step of a blank, which is the same stack with a layer of HfO₂, less this stack's.", "check_against_measurements": "This method missed its check: for six elements, differences between mean shifts were 0.32 V off, where 0.25 was allowed and predicting no change gives 0.44. That supports a large change's direction, and not its size. The other quantities are unchecked. No measured shift was compared for Po. No measured shift was compared for Zr.", "limits": "There is no silicon channel, gate metal or fixed charge, and the layer was put at the interface by hand. The potentials have no explicit long-range electrostatics. PET-MAD's energies favour large dipoles more than r²SCAN's do, so it probably exaggerates differences between layers. The slab's free faces can set its gap. The melt's height is fixed by an assumed volume for each oxide, which the added thickness mostly repeats.", "note": "This is one small glass. Its step scatters from glass to glass by 0.6 to 1.2 V, depending on the layer, so only the mean of many is a prediction. A state's shares are as the DFT code divides it among the atoms, and another division would give other shares.", "zero_of_the_shifts": "The blank only adds HfO₂ to HfO₂, which should shift nothing, yet its vacuum step lies 0.26 ± 0.05 V from that of the stack with no layer, for an unknown cause. So the zero of these shifts is unsure by about that much, and those from the blank were mostly more negative than the measured ones.", "threshold_shift_of_all_cells_V": {"mean": -0.656, "standard_error": 0.065, "cells": 125, "mean_from_the_stack_with_no_layer": -0.385}, "r2SCAN": {"vacuum_step_hafnia_less_silica_eV": 0.151, "slab_gap_eV": 1.816, "highest_filled_state_shares": {"O": 0.95, "Si": 0.0, "Hf": 0.05, "Zr": 0.0, "Po": 0.0}, "lowest_empty_state_shares": {"O": 0.45, "Si": 0.03, "Hf": 0.01, "Zr": 0.0, "Po": 0.51}, "threshold_shift_V": -1.573, "largest_force_left_eV_per_angstrom": 0.093, "dopants": {"Po": {"effective_coordination_number": 3.62, "oxygen_bond_angstrom": 2.081, "share_of_its_oxygens_on_Si": 0.75, "share_of_its_oxygens_on_Hf": 0.38}, "Zr": {"effective_coordination_number": 5.28, "oxygen_bond_angstrom": 2.064, "share_of_its_oxygens_on_Si": 0.55, "share_of_its_oxygens_on_Hf": 0.5}}, "Si_O_Si_bridges": 35, "oxygens_on_one_Si": 26, "O_O_bonds": 0}, "structure_from_the_learned_potentials": {"cell_angstrom": [10.5, 10.5, 29.0], "elements": "O O Si O O O O O O Si Si O Si Si Si O O O Si O O O Si O O O Si Si O O Si O O O Si O Si O O Si O O O O O Si O Si O Si Si O O Si Si Si O O O O O Si O O O O Si Si O O O O Hf Hf O Hf O O Hf O Hf O O Hf Hf O Hf O Hf O O O O O O Hf O O O O O Hf O Hf O O Hf Hf O O Hf O O O O O O O O O Hf O O O O Hf O O Hf Hf Hf O O Hf O Hf Hf O O O O O Hf O O O Zr O O O O Po O O O Po O Zr Po O Zr O O O Zr O O Po", "tags": "100001000111110101000100000111101001000111011101100111001001000100101010111212121111222121222211111122111121212122212122121122121111222222221122111111111111111111111111", "positions_angstrom": [[5.489, 4.637, 10.118], [2.27, 1.735, 8.334], [4.449, 5.534, 6.136], [8.019, 7.15, 5.144], [8.524, 3.012, 6.368], [0.167, 7.743, 12.241], [5.318, 6.712, 5.396], [0.569, 9.319, 8.584], [6.514, 10.289, 7.634], [2.351, 2.762, 9.619], [3.512, 8.045, 15.864], [5.55, 8.64, 9.437], [8.193, 0.355, 16.494], [9.063, 0.549, 12.62], [6.81, 8.898, 8.452], [8.957, 5.331, 11.898], [5.598, 1.404, 5.771], [8.322, 9.017, 9.122], [6.651, 0.181, 6.036], [6.735, 7.722, 7.342], [9.37, 0.597, 7.788], [5.305, 1.959, 12.465], [8.494, 4.187, 7.481], [1.124, 5.967, 8.26], [9.398, 8.479, 6.835], [2.342, 7.92, 7.113], [1.857, 1.486, 6.746], [1.254, 6.481, 12.468], [3.348, 2.19, 10.743], [8.278, 4.384, 14.487], [5.282, 5.178, 11.67], [7.057, 4.287, 8.181], [5.435, 9.816, 13.687], [2.818, 5.676, 6.042], [5.484, 4.293, 8.526], [6.543, 4.714, 12.616], [4.62, 2.615, 6.269], [8.17, 0.663, 5.599], [8.886, 5.684, 7.065], [3.908, 8.695, 9.752], [4.732, 7.321, 15.001], [2.918, 9.083, 14.779], [1.88, 10.378, 6.514], [3.18, 7.163, 9.588], [0.922, 2.754, 10.424], [2.156, 5.864, 9.564], [4.791, 5.529, 7.732], [3.268, 2.586, 15.027], [3.898, 8.509, 17.367], [1.972, 9.331, 7.748], [1.638, 6.504, 6.793], [1.306, 5.788, 10.952], [0.768, 5.533, 13.68], [7.963, 5.218, 13.192], [9.27, 1.555, 6.464], [6.573, 7.714, 5.722], [2.624, 7.15, 12.848], [0.367, 1.914, 6.187], [4.869, 4.063, 5.537], [4.021, 4.304, 12.214], [4.868, 2.918, 7.87], [9.285, 6.987, 6.182], [3.149, 9.836, 8.74], [8.612, 2.842, 17.877], [9.59, 3.572, 8.509], [6.321, 9.27, 5.249], [3.891, 2.654, 12.214], [9.541, 9.507, 8.091], [0.044, 0.463, 13.304], [3.066, 2.214, 5.949], [2.748, 4.334, 9.318], [0.346, 6.641, 5.791], [2.904, 6.878, 18.432], [6.709, 6.607, 18.408], [3.138, 8.379, 19.842], [3.042, 0.637, 22.319], [6.339, 8.342, 19.35], [8.292, 9.728, 21.84], [2.987, 1.43, 18.053], [6.541, 7.323, 23.853], [1.236, 4.361, 19.766], [4.188, 2.992, 17.957], [9.895, 8.386, 19.917], [6.021, 2.286, 17.873], [10.042, 5.884, 22.33], [3.038, 4.51, 23.804], [8.295, 3.22, 23.426], [7.763, 9.527, 15.703], [4.793, 8.471, 23.424], [2.526, 6.763, 16.238], [1.293, 7.0, 22.038], [4.791, 1.755, 22.033], [4.792, 7.002, 22.035], [3.04, 9.76, 23.787], [10.032, 0.406, 20.14], [8.142, 9.469, 19.691], [6.618, 2.837, 19.653], [8.458, 9.544, 12.398], [0.036, 3.718, 16.149], [8.348, 0.213, 18.128], [10.04, 7.322, 23.853], [3.042, 5.883, 22.33], [2.828, 5.638, 20.099], [10.179, 1.666, 18.534], [6.549, 0.171, 20.271], [9.804, 6.235, 16.317], [6.541, 5.887, 22.327], [8.681, 4.348, 16.467], [10.046, 2.07, 23.847], [6.973, 1.359, 16.176], [8.292, 8.474, 23.425], [4.871, 2.423, 15.15], [8.297, 4.479, 21.847], [1.296, 1.754, 22.028], [1.288, 9.726, 21.84], [9.72, 0.876, 16.191], [6.544, 9.766, 23.796], [1.18, 0.206, 18.077], [4.798, 9.727, 21.841], [10.047, 4.512, 23.804], [1.267, 9.469, 19.699], [3.042, 2.067, 23.853], [10.276, 8.578, 15.182], [1.2, 8.01, 18.257], [4.788, 4.476, 21.848], [4.792, 3.219, 23.428], [6.769, 5.698, 20.149], [6.543, 4.513, 23.798], [8.505, 7.72, 15.648], [4.771, 9.704, 19.676], [10.066, 6.853, 18.519], [1.515, 2.689, 18.672], [8.291, 7.003, 22.036], [10.044, 0.635, 22.32], [6.542, 2.073, 23.849], [1.292, 8.47, 23.424], [6.542, 0.637, 22.321], [3.045, 7.32, 23.856], [10.042, 9.764, 23.795], [8.294, 1.754, 22.033], [8.444, 5.393, 18.282], [8.005, 1.337, 13.511], [1.295, 3.219, 23.426], [1.292, 4.475, 21.845], [4.814, 5.984, 17.717], [2.858, 2.306, 13.453], [1.159, 5.241, 15.641], [4.87, 0.519, 18.148], [6.556, 4.018, 16.878], [3.0, 0.436, 20.057], [10.167, 5.693, 20.194], [9.518, 3.235, 10.567], [6.997, 6.378, 16.195], [8.378, 7.925, 17.853], [9.989, 3.105, 20.01], [0.788, 10.31, 15.122], [2.549, 1.539, 16.041], [4.264, 8.3, 12.992], [5.212, 5.245, 15.806], [8.041, 6.903, 13.6], [8.145, 4.005, 19.812], [2.895, 4.127, 15.434], [9.216, 1.254, 11.131], [5.216, 6.765, 11.925], [6.088, 1.082, 14.087], [1.21, 5.486, 18.056], [3.786, 9.182, 11.258], [8.757, 7.662, 11.714]]}, "structure_after_r2SCAN": {"cell_angstrom": [10.5, 10.5, 29.0], "elements": "O O Si O O O O O O Si Si O Si Si Si O O O Si O O O Si O O O Si Si O O Si O O O Si O Si O O Si O O O O O Si O Si O Si Si O O Si Si Si O O O O O Si O O O O Si Si O O O O Hf Hf O Hf O O Hf O Hf O O Hf Hf O Hf O Hf O O O O O O Hf O O O O O Hf O Hf O O Hf Hf O O Hf O O O O O O O O O Hf O O O O Hf O O Hf Hf Hf O O Hf O Hf Hf O O O O O Hf O O O Zr O O O O Po O O O Po O Zr Po O Zr O O O Zr O O Po", "tags": "100001000111110101000100000111101001000111011101100111001001000100101010111212121111222121222211111122111121212122212122121122121111222222221122111111111111111111111111", "positions_angstrom": [[5.479, 4.553, 10.103], [2.27, 1.735, 8.334], [4.449, 5.534, 6.136], [8.019, 7.15, 5.144], [8.524, 3.012, 6.368], [0.27, 7.501, 12.209], [5.318, 6.712, 5.396], [0.569, 9.319, 8.584], [6.514, 10.289, 7.634], [2.332, 2.781, 9.59], [3.77, 7.631, 15.733], [5.549, 8.639, 9.425], [8.352, -0.108, 16.144], [9.338, 0.098, 12.313], [6.81, 8.898, 8.452], [9.105, 4.712, 11.61], [5.598, 1.404, 5.771], [8.324, 8.993, 9.103], [6.651, 0.181, 6.036], [6.735, 7.722, 7.342], [9.37, 0.597, 7.788], [5.469, 1.843, 12.174], [8.494, 4.187, 7.481], [1.124, 5.967, 8.26], [9.398, 8.479, 6.835], [2.342, 7.92, 7.113], [1.857, 1.486, 6.746], [1.399, 6.263, 12.415], [3.387, 2.164, 10.62], [8.427, 3.857, 14.173], [5.338, 5.056, 11.647], [7.057, 4.287, 8.181], [5.647, 9.637, 13.434], [2.818, 5.676, 6.042], [5.484, 4.293, 8.526], [6.631, 4.545, 12.505], [4.62, 2.615, 6.269], [8.17, 0.663, 5.599], [8.886, 5.684, 7.065], [3.908, 8.677, 9.738], [4.964, 6.986, 14.796], [3.188, 8.782, 14.754], [1.88, 10.378, 6.514], [3.217, 7.139, 9.529], [0.914, 2.891, 10.411], [2.215, 5.831, 9.503], [4.791, 5.529, 7.732], [3.448, 2.189, 14.824], [4.171, 8.027, 17.258], [1.972, 9.331, 7.748], [1.638, 6.504, 6.793], [1.41, 5.684, 10.882], [0.909, 5.217, 13.52], [8.157, 4.786, 12.941], [9.27, 1.555, 6.464], [6.573, 7.714, 5.722], [2.743, 6.962, 12.806], [0.367, 1.914, 6.187], [4.869, 4.063, 5.537], [4.113, 4.16, 12.238], [4.868, 2.918, 7.87], [9.285, 6.987, 6.182], [3.149, 9.836, 8.74], [8.771, 2.33, 17.516], [9.59, 3.572, 8.509], [6.321, 9.27, 5.249], [4.017, 2.508, 12.067], [9.541, 9.507, 8.091], [0.197, -0.137, 13.147], [3.066, 2.214, 5.949], [2.804, 4.314, 9.216], [0.346, 6.641, 5.791], [3.075, 6.311, 18.201], [6.86, 6.04, 18.078], [3.249, 7.786, 19.601], [3.162, 0.032, 21.954], [6.496, 7.749, 19.029], [8.411, 9.123, 21.475], [3.146, 0.895, 17.762], [6.66, 6.718, 23.489], [1.348, 3.776, 19.432], [4.312, 2.475, 17.646], [10.03, 7.814, 19.582], [6.136, 1.773, 17.504], [10.161, 5.279, 21.965], [3.157, 3.905, 23.439], [8.415, 2.615, 23.062], [7.993, 9.08, 15.298], [4.913, 7.866, 23.059], [2.774, 6.345, 16.003], [1.413, 6.395, 21.673], [4.91, 1.15, 21.668], [4.912, 6.398, 21.671], [3.159, 9.156, 23.422], [10.169, -0.184, 19.744], [8.268, 8.927, 19.344], [6.77, 2.253, 19.267], [8.528, 9.15, 12.107], [0.216, 3.233, 15.781], [8.424, -0.3, 17.764], [10.16, 6.718, 23.488], [3.162, 5.278, 21.965], [2.964, 5.012, 19.757], [10.309, 1.111, 18.181], [6.665, -0.42, 19.888], [9.965, 5.714, 16.028], [6.661, 5.282, 21.962], [8.848, 3.836, 16.144], [10.165, 1.465, 23.482], [7.175, 0.931, 15.77], [8.412, 7.869, 23.06], [5.063, 2.065, 14.895], [8.416, 3.874, 21.482], [1.416, 1.149, 21.663], [1.407, 9.121, 21.475], [9.882, 0.444, 15.908], [6.664, 9.161, 23.431], [1.322, -0.37, 17.636], [4.917, 9.122, 21.476], [10.166, 3.907, 23.44], [1.402, 8.904, 19.357], [3.162, 1.462, 23.489], [10.53, 8.104, 15.14], [1.373, 7.442, 17.956], [4.907, 3.871, 21.483], [4.911, 2.614, 23.064], [6.888, 5.094, 19.772], [6.662, 3.908, 23.433], [8.715, 7.262, 15.426], [4.909, 9.098, 19.276], [10.218, 6.312, 18.216], [1.639, 2.117, 18.332], [8.41, 6.398, 21.671], [10.163, 0.03, 21.956], [6.661, 1.468, 23.485], [1.412, 7.865, 23.06], [6.661, 0.032, 21.957], [3.164, 6.715, 23.491], [10.161, 9.159, 23.43], [8.413, 1.149, 21.669], [8.598, 4.865, 17.947], [8.247, 1.046, 13.014], [1.414, 2.614, 23.061], [1.412, 3.87, 21.48], [4.963, 5.469, 17.393], [3.02, 1.99, 13.253], [1.344, 4.79, 15.463], [5.036, 0.008, 17.781], [6.68, 3.559, 16.543], [3.118, -0.156, 19.651], [10.292, 5.098, 19.832], [9.456, 2.796, 10.437], [7.192, 5.887, 15.844], [8.529, 7.423, 17.525], [10.116, 2.516, 19.663], [0.983, 9.858, 15.002], [2.719, 1.086, 15.744], [4.374, 8.139, 12.934], [5.374, 4.808, 15.491], [8.34, 6.453, 13.321], [8.28, 3.436, 19.464], [3.121, 3.728, 15.265], [9.686, 0.718, 10.837], [5.325, 6.643, 11.84], [6.344, 0.881, 13.72], [1.371, 4.94, 17.72], [3.77, 9.096, 11.259], [8.956, 7.324, 11.517]]}, "run_times": ["melt and quench of 2 cells with the learned potential PET-MAD, 64 runs (168 atoms): 2,238 to 5,325 s each on 4 vCPUs (AMD EPYC, Intel Xeon).", "r²SCAN relaxation, 127 runs (168 atoms): 553 to 5,381 s each on 16 vCPUs (AMD EPYC, Intel Xeon).", "HSE06 single point, 4 runs (168 atoms): 785 to 1,457 s each on 16 vCPUs (AMD EPYC, Intel Xeon)."]}